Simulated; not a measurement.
{"formula": "SrCuScTeS2", "space_group": "Cmcm", "property": "electric field gradients and quadrupole couplings", "method": {"name": "r²SCAN", "program": "dft", "known_error": "In our tests on 74 crystals, 83 quadrupole couplings of various elements lay typically 10% from the measured ones, and within 25% four times in five, though small ones can be far off."}, "notes": ["The gradients are for atoms at rest. Vzz is the tensor's principal value of largest size. A coupling is the size of eQVzz/h, for the isotope's tabulated quadrupole moment Q (Stone, IAEA, INDC(NDS)-0833, 2021).", "Spin–orbit coupling is left out, which can move the gradients at and beside Te. In our tests it moved some heavy elements' by next to nothing, and Bi's in Bi₂Se₃ by over half.", "The remaining notes are on the crystal's structure and ground state.", "r²SCAN puts Cu's and Ag's filled d levels too high, so such a compound's gap is typically 0.6 to 1.1 eV too narrow, and can close."], "caution": "Some of these results are doubtful; see the notes after them.", "values": {"sites": {"Sr": {"Vzz_1e21_V_per_m2": 2.6, "asymmetry": 0.87, "isotope": "87Sr", "quadrupole_coupling_size_MHz": 19.2, "highest_NQR_line_MHz": 2.99}, "Cu": {"Vzz_1e21_V_per_m2": 2.74, "asymmetry": 0.38, "Vzz_axis": "along a", "isotope": "63Cu", "quadrupole_coupling_size_MHz": 14.6, "highest_NQR_line_MHz": 7.45}, "Sc": {"Vzz_1e21_V_per_m2": 1.62, "asymmetry": 0.73, "isotope": "45Sc", "quadrupole_coupling_size_MHz": 8.63, "highest_NQR_line_MHz": 1.74}, "Te": {"Vzz_1e21_V_per_m2": 8.66, "asymmetry": 0.04}, "S": {"Vzz_1e21_V_per_m2": 2.89, "asymmetry": 0.81, "isotope": "33S", "quadrupole_coupling_size_MHz": 4.84, "highest_NQR_line_MHz": 2.68}}}, "structure": {"cell": {"a": 3.921, "b": 13.939, "c": 10.528}, "sites": [["Sr", "4c", 0, 0.2112, 0.25], ["Cu", "4c", 0, 0.5208, 0.25], ["Sc", "4a", 0, 0, 0], ["Te", "4c", 0, 0.9012, 0.25], ["S", "8f", 0, 0.3853, 0.5715]], "relaxed_in": "r²SCAN", "starting_structure": "a calculated one from the Open Quantum Materials Database"}, "ground_state": {"method": "r²SCAN", "program": "dft", "energy_above_hull_meV_per_atom": 94, "magnetic_order": "none"}, "notes_on_the_results": {"notes": ["By Löwdin's projections, Cu's d orbitals hold 9.77 electrons, and dxy + dx²−y² − (dxz + dyz)/2 − dz² is −0.02, with z along the axis of Vzz. These counts move charge from anions to cations, so they compare only between sites with like neighbours, and to about 0.03 electron. A positive imbalance makes Vzz more positive, but uneven p orbitals, which aren't counted, often outweigh it.", "Where the asymmetry is near 1, Vzz's sign and axis say little."]}, "run_times": {"this_property": ["r²SCAN single point with electric field gradients (12 atoms, 144 k-points): 22 s on 4 vCPUs (AMD EPYC).", "r²SCAN single point (12 atoms, 144 k-points): 23 s on 4 vCPUs (AMD EPYC).", "Together these used 3.0 vCPU-minutes."]}}